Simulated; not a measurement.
{"series": "The ions of M(NtBu)Cl3, in the gas", "what_changes": "the central atom, M", "about": "These values are gathered from the members' own records, and the series may have further members that aren't given here. A pair of members is compared in the methods that have both. The methods disagree on it if two put it in opposite orders, each by more than any stated margin, and it's otherwise too close to tell if one is within that margin. Signs are counted likewise. A percentage is null where the mean size is within the margin. Agreement between methods doesn't show that they're right.", "quantities": [{"quantity": "the vertical ionisation energy, in eV", "methods_and_checks": ["Single points in PySCF, in a triple-zeta basis with diffuse functions (quadruple zeta for CCSD(T)), on ωB97X-D3(BJ) structures, with a shared spin–orbit shift and, unless the value is vertical, zero-point energy. A member may never have been made. The check that follows covers only the members that are marked as within it. On 24 measured vertical ionisation energies of transition metals' compounds (d⁰ and d¹⁰ halides and oxides, metallocenes and two carbonyls), ωB97M-V is off by a mean of 0.22 eV (2.3%), which passes the limit of 5% that was set beforehand, as do its trends."], "members": [{"member": "V(NtBu)Cl3", "note": "The double hybrid lies 1.03 eV outside the other functionals' range for this value. Either side may be wrong, as where one determinant describes a species badly. In the reference determinant of B2GP-PLYP-D3(BJ), V(NtBu)Cl3⁺ at the neutral's structure is a mixture of spins (⟨S²⟩ is 1.23, against 0.75 for a pure doublet), which makes B2GP-PLYP-D3(BJ) less sure.", "ωB97M-V": 10.22, "PBE0-D3(BJ)": 9.88, "r²SCAN-D4": 9.6, "B2GP-PLYP-D3(BJ)": 11.25}, {"member": "Nb(NtBu)Cl3", "ωB97M-V": 9.92, "PBE0-D3(BJ)": 9.65, "r²SCAN-D4": 9.43, "B2GP-PLYP-D3(BJ)": 10.12}, {"member": "Ta(NtBu)Cl3", "ωB97M-V": 9.61, "PBE0-D3(BJ)": 9.39, "r²SCAN-D4": 9.22, "B2GP-PLYP-D3(BJ)": 9.81}], "agreement": {"margin": 0.05, "all methods": {"on_each_member's_sign": {"agree": 3, "disagree": 0}, "on_each_pair's_order": {"agree": 3, "disagree": 0}}, "PBE0-D3(BJ) against ωB97M-V": {"on_each_member's_sign": {"agree": 3, "disagree": 0}, "on_each_pair's_order": {"agree": 3, "disagree": 0}, "mean_difference": -0.277, "mean_absolute_difference_as_percent_of_the_mean_size": 2.8, "mean_absolute_difference_in_changes_between_members_as_percent_of_their_mean_size": 19.7}, "r²SCAN-D4 against ωB97M-V": {"on_each_member's_sign": {"agree": 3, "disagree": 0}, "on_each_pair's_order": {"agree": 3, "disagree": 0}, "mean_difference": -0.5, "mean_absolute_difference_as_percent_of_the_mean_size": 5.0, "mean_absolute_difference_in_changes_between_members_as_percent_of_their_mean_size": 37.7}, "B2GP-PLYP-D3(BJ) against ωB97M-V": {"on_each_member's_sign": {"agree": 3, "disagree": 0}, "on_each_pair's_order": {"agree": 3, "disagree": 0}, "mean_difference": 0.477, "mean_absolute_difference_as_percent_of_the_mean_size": 4.8, "mean_absolute_difference_in_changes_between_members_as_percent_of_their_mean_size": 136.1}}}, {"quantity": "the adiabatic ionisation energy, in eV", "methods_and_checks": ["Single points in PySCF, in a triple-zeta basis with diffuse functions (quadruple zeta for CCSD(T)), on ωB97X-D3(BJ) structures, with a shared spin–orbit shift and, unless the value is vertical, zero-point energy. A member may never have been made. Each ion has the lowest form that any start reached. Other isomers weren't searched for, and may lie lower. The check that follows covers only the members that are marked as within it. On 23 measured adiabatic ionisation energies of transition metals' compounds (small oxides, carbonyls, Cp compounds and three monofluorides), ωB97M-V is off by a mean of 0.22 eV (2.9%), which passes the limit of 5% that was set beforehand, as do its trends."], "members": [{"member": "V(NtBu)Cl3", "note": "In ωB97M-V the form found of V(NtBu)Cl3⁺ lies 0.26 eV above VCl3 and NtBu⁺ (rearranged), so it's at best metastable, and a loose complex of those would be lower.", "ωB97M-V": 9.71, "PBE0-D3(BJ)": 9.42, "r²SCAN-D4": 9.16, "B2GP-PLYP-D3(BJ)": 9.88}, {"member": "Nb(NtBu)Cl3", "ωB97M-V": 9.38, "PBE0-D3(BJ)": 9.14, "r²SCAN-D4": 8.96, "B2GP-PLYP-D3(BJ)": 9.53}, {"member": "Ta(NtBu)Cl3", "ωB97M-V": 9.11, "PBE0-D3(BJ)": 8.91, "r²SCAN-D4": 8.77, "B2GP-PLYP-D3(BJ)": 9.27}], "agreement": {"margin": 0.05, "all methods": {"on_each_member's_sign": {"agree": 3, "disagree": 0}, "on_each_pair's_order": {"agree": 3, "disagree": 0}}, "PBE0-D3(BJ) against ωB97M-V": {"on_each_member's_sign": {"agree": 3, "disagree": 0}, "on_each_pair's_order": {"agree": 3, "disagree": 0}, "mean_difference": -0.243, "mean_absolute_difference_as_percent_of_the_mean_size": 2.6, "mean_absolute_difference_in_changes_between_members_as_percent_of_their_mean_size": 15.0}, "r²SCAN-D4 against ωB97M-V": {"on_each_member's_sign": {"agree": 3, "disagree": 0}, "on_each_pair's_order": {"agree": 3, "disagree": 0}, "mean_difference": -0.437, "mean_absolute_difference_as_percent_of_the_mean_size": 4.6, "mean_absolute_difference_in_changes_between_members_as_percent_of_their_mean_size": 35.0}, "B2GP-PLYP-D3(BJ) against ωB97M-V": {"on_each_member's_sign": {"agree": 3, "disagree": 0}, "on_each_pair's_order": {"agree": 3, "disagree": 0}, "mean_difference": 0.16, "mean_absolute_difference_as_percent_of_the_mean_size": 1.7, "mean_absolute_difference_in_changes_between_members_as_percent_of_their_mean_size": 3.3}}}, {"quantity": "the adiabatic electron affinity, in eV", "methods_and_checks": ["Single points in PySCF, in a triple-zeta basis with diffuse functions (quadruple zeta for CCSD(T)), on ωB97X-D3(BJ) structures, with a shared spin–orbit shift and, unless the value is vertical, zero-point energy. A member may never have been made. Each ion has the lowest form that any start reached. Other isomers weren't searched for, and may lie lower. The check that follows covers only the members that are marked as within it. On 36 measured adiabatic electron affinities of transition metals' compounds (mostly oxides and carbonyls, with only two halides), ωB97M-V is off by a mean of 0.20 eV (9.8%), which passes the limit of 12% that was set beforehand, as do its trends."], "members": [{"member": "V(NtBu)Cl3", "note": "The double hybrid lies 0.92 eV outside the other functionals' range for this value. Either side may be wrong, as where one determinant describes a species badly. In the reference determinant of B2GP-PLYP-D3(BJ), V(NtBu)Cl3⁻ is a mixture of spins (⟨S²⟩ is 1.12, against 0.75 for a pure doublet), which makes B2GP-PLYP-D3(BJ) less sure.", "ωB97M-V": 3.06, "PBE0-D3(BJ)": 2.79, "r²SCAN-D4": 2.43, "B2GP-PLYP-D3(BJ)": 1.51}, {"member": "Nb(NtBu)Cl3", "ωB97M-V": 1.78, "PBE0-D3(BJ)": 1.6, "r²SCAN-D4": 1.5, "B2GP-PLYP-D3(BJ)": 1.45}, {"member": "Ta(NtBu)Cl3", "ωB97M-V": 1.26, "PBE0-D3(BJ)": 1.11, "r²SCAN-D4": 1.06, "B2GP-PLYP-D3(BJ)": 1.0}], "agreement": {"margin": 0.05, "all methods": {"on_each_member's_sign": {"agree": 3, "disagree": 0}, "on_each_pair's_order": {"agree": 3, "disagree": 0}}, "PBE0-D3(BJ) against ωB97M-V": {"on_each_member's_sign": {"agree": 3, "disagree": 0}, "on_each_pair's_order": {"agree": 3, "disagree": 0}, "mean_difference": -0.2, "mean_absolute_difference_as_percent_of_the_mean_size": 9.8, "mean_absolute_difference_in_changes_between_members_as_percent_of_their_mean_size": 6.7}, "r²SCAN-D4 against ωB97M-V": {"on_each_member's_sign": {"agree": 3, "disagree": 0}, "on_each_pair's_order": {"agree": 3, "disagree": 0}, "mean_difference": -0.37, "mean_absolute_difference_as_percent_of_the_mean_size": 18.2, "mean_absolute_difference_in_changes_between_members_as_percent_of_their_mean_size": 23.9}, "B2GP-PLYP-D3(BJ) against ωB97M-V": {"on_each_member's_sign": {"agree": 3, "disagree": 0}, "on_each_pair's_order": {"agree": 3, "disagree": 0}, "mean_difference": -0.713, "mean_absolute_difference_as_percent_of_the_mean_size": 35.1, "mean_absolute_difference_in_changes_between_members_as_percent_of_their_mean_size": 71.7}}}, {"quantity": "the peak of the total cross section for ionisation by electrons, in Å²", "methods_and_checks": ["The binary-encounter-Bethe (BEB) model, on PySCF's Hartree–Fock orbitals with its threshold moved to DFT's ionisation energy, or on G₀W₀'s levels from ωB97X-D3(BJ). Both have core potentials beyond Ne. On 1 measured peak cross section of a transition metal's compound, BEB on Hartree–Fock's levels is off by 0.30 Å² (2.0%), but that is too few to judge."], "members": [{"member": "V(NtBu)Cl3", "BEB on Hartree–Fock's levels": 23.4, "BEB on G₀W₀'s levels": 26.7}, {"member": "Nb(NtBu)Cl3", "BEB on Hartree–Fock's levels": 24.6, "BEB on G₀W₀'s levels": 28.0}, {"member": "Ta(NtBu)Cl3", "BEB on Hartree–Fock's levels": 24.8, "BEB on G₀W₀'s levels": 28.1}], "agreement": {"BEB on G₀W₀'s levels against BEB on Hartree–Fock's levels": {"on_each_member's_sign": {"agree": 3, "disagree": 0}, "on_each_pair's_order": {"agree": 3, "disagree": 0}, "mean_difference": 3.33, "mean_absolute_difference_as_percent_of_the_mean_size": 13.7, "mean_absolute_difference_in_changes_between_members_as_percent_of_their_mean_size": 7.1}}}, {"quantity": "the mean static electronic polarisability, in Å³", "methods_and_checks": ["ωB97M-V without its VV10 term, in PySCF, with all electrons in x2c-TZVPPall and diffuse functions. The polarisability is the electronic part alone, from the dipole in small static fields. The check that follows covers only the members that are marked as within it. On 16 measured polarisabilities (of hydrides, halides, three metallocenes and OsO4), ωB97M-V is off by a mean of 0.31 Å³ (3.6%), which passes the limit of 6% that was set beforehand, as do its trends."], "members": [{"member": "V(NtBu)Cl3", "ωB97M-V": 20.7}, {"member": "Nb(NtBu)Cl3", "ωB97M-V": 21.3}, {"member": "Ta(NtBu)Cl3", "ωB97M-V": 21.0}]}]}